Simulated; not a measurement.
{"formula": "Eu3Al2P4", "space_group": "C2/c", "property": "surface energy and work function", "of": {"face": "(0 0 1)", "terminations": ["Al, with P at 0.10 Å beneath it as cut", "Eu, with Al at 1.08 Å beneath it as cut"]}, "method": {"name": "r²SCAN on a slab", "program": "dft", "known_error": "In our r²SCAN tests on four faces of Fe and Ni, work functions were 0.25 to 1.0 eV too low, and Fe's mean surface energy matched measurement; other magnets' are untested."}, "notes": ["The slab was started in the crystal's magnetic order, and no other was tried at the face.", "The surface stress is rough: in our test on one face of a metal, it went from 0.8 to 1.9 N/m with the mesh and the thickness.", "The moments are sizes, for each element's outermost atoms, however deep those lie. Each is within a sphere whose radius is about 0.4 of its atom's shortest bond, so a change in that bond at the face changes the value by that alone.", "The cut breaks 10.8 Eu–P (2.93 to 3.37 Å), 3.1 Al–P (2.37 Å), 3.1 Eu–Eu (3.66 to 3.82 Å) and 1.5 Eu–Al (3.45 Å) bonds per nm², for the two new faces together.", "The slab's two sides differ, so its energy and stress are their means, and any pair of numbers is in the order of the terminations.", "The slab is bare and stoichiometric. A learned potential (PET-OMat) chose its cut and starting positions, from which r²SCAN relaxed it, with its middle held. A reconstruction may have been missed, and no other thickness was tried.", "The remaining notes are on the crystal's structure and ground state.", "r²SCAN can make the volume of a compound of divalent Eu 5% too small.", "r²SCAN can choose the wrong magnetic order in a metal."], "caution": "The crystal's structure or ground state is in some doubt; see the notes after the results.", "structure": {"cell": {"a": 12.925, "b": 10.024, "c": 6.542, "beta": 90.12}, "sites": [["Eu", "4e", 0, 0.098, 0.25], ["Eu", "8f", 0.1204, 0.3708, 0.5351], ["Al", "8f", 0.2047, 0.1242, 0.9149], ["P", "8f", 0.1156, 0.3249, 0.025], ["P", "8f", 0.1584, 0.0827, 0.5698]], "relaxed_in": "r²SCAN", "starting_structure": "a calculated one from the Materials Project", "slab": {"atoms": 36, "thickness_A": 13.1, "surface_cell": {"a": 8.18, "b": 8.18, "gamma": 104.4}}}, "values": {"mean_surface_energy_J_per_m2": 0.78, "work_function_eV": [4.01, 2.2], "mean_tensile_surface_stress_averaged_over_directions_N_per_m": 0.6, "outer_atoms_move_out_from_slab_middle_A": [{"Al": -0.71}, {"Eu": 0.04}], "moment_within_spheres_of_topmost_atoms_μB": [{"Eu": 6.75}, {"Eu": 6.88}], "their_moment_within_spheres_in_the_crystal_μB": [{"Eu": 6.82}, {"Eu": 6.77}]}, "ground_state": {"method": "r²SCAN", "program": "dft", "energy_above_hull_meV_per_atom": 0, "magnetic_order": "ferromagnetic"}, "notes_on_the_results": {"notes": ["Another cut of this face gives 0.76 J/m², as the mean of its two sides.", "The remaining notes are on the crystal's structure and ground state.", "r²SCAN puts europium's filled 4f states too high, which often closes a gap, and then makes its magnetic order unreliable. In that functional the crystal's electrons nearly fill whole bands, so the real one may well be a semiconductor."]}, "run_times": {"this_property": ["The learned potential PET-OMat, first guess at the structure, which DFT may not use (18 atoms): 10 s on 4 vCPUs (AMD EPYC).", "The learned potential PET-OMat, screening and relaxations of candidate slabs, 3 runs (at most 96 atoms): from 69 s (1 face) to 4.2 min (14 faces) on 16 vCPUs (AMD EPYC), summing to 6.8 min.", "r²SCAN relaxation in a fixed cell, 5 runs (spin-polarised, cell with vacuum): from 1.9 min (36 atoms, 30 k-points, 4 steps) to 11 min (72 atoms, 15 k-points, 6 steps) on 16 vCPUs (AMD EPYC), summing to 23 min.", "r²SCAN single point, 9 runs (spin-polarised): from 81 s (18 atoms, 490 k-points) to 9.3 min (72 atoms, 28 k-points, cell with vacuum) on 16 vCPUs (AMD EPYC), summing to 34 min.", "r²SCAN single point with band energies, 3 runs (spin-polarised, cell with vacuum): from 2.5 min (36 atoms, 63 k-points, bands at 20 k-points) to 14 min (72 atoms, 28 k-points, bands at 17 k-points) on 16 vCPUs (AMD EPYC), summing to 24 min.", "Together these used 23 vCPU-hours.", "These runs were for 5 cuts of its faces together."]}}